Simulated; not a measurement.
{"formula": "MgCu", "space_group": "R-3m", "property": "orbital make-up of the electronic states", "method": {"name": "r²SCAN, with Löwdin's projections of the states", "program": "our DFT code", "known_error": "In our tests on 61 crystals, our DFT code and VASP agreed within 0.05 eV on a centre and 1 point on a share nine times in ten, but another choice of orbitals often changes a share by 10 to 60% of itself, and typically moves a centre by 0.1 eV, or by 0.3 for an early metal's d and 0.7 for a metal's p."}, "notes": ["Our DFT code projects the states on free atoms' orbitals, made orthogonal by Löwdin's method, and our own script averages over energy, so counts and shares are approximate.", "A shell's centre is the mean energy of the middle 80% of its filled states, over all its element's atoms, and its marks are the means around their 10% and 90% points. Its count includes its share of the bonds, so a formally empty shell has one too.", "Energies are from the Fermi level, and states are counted down to −12 eV. A shell may have gaps between its marks, so its centre is a mean and needn't be a level. Weight in a distant band can pull a mark far out, and the centre too.", "Densities of states are of both spins, and are converged to about 5%, except beside narrow peaks and in dips. Those at the Fermi level are averaged over about 0.1 eV, so beside a steep edge they take in its tail."], "caution": "Some of these results are doubtful; see the notes after them.", "structure": {"cell": {"a": 5.07, "c": 12.636}, "sites": [["Mg", "3a", 0, 0, 0], ["Mg", "6c", 0, 0, 0.3822], ["Cu", "9d", 0.5, 0, 0.5]], "relaxed_in": "r²SCAN", "starting_structure": "a calculated one from the Alexandria database"}, "values": {"filled_shells": {"Cu 3d": {"electrons_per_atom": 9.8, "centre_eV": -3.1, "lower_mark_eV": -4.0, "upper_mark_eV": -2.2}}, "states_at_the_fermi_level_per_eV_per_atom": 0.44, "mean_states_per_eV_per_atom_in_ranges_from_the_fermi_level": {"−1.5 to 0 eV": 0.37, "−0.3 to 0 eV": 0.44, "0 to 0.3 eV": 0.39, "0 to 1.5 eV": 0.26}, "shares_at_the_fermi_level_percent": {"Cu 3d": 11, "the rest": 89}, "states_at_the_fermi_level_per_eV_per_atom_of_its_element": {"Cu 3d": 0.095}}, "ground_state": {"method": "r²SCAN", "program": "our DFT code", "energy_above_hull_meV_per_atom": 48, "magnetic_order": "none"}, "notes_on_the_results": {"notes": ["Within 1.5 eV of the Fermi level the density of states, per eV and atom and averaged over about 0.1 eV, is highest (0.45) at −0.15 eV. Within 1.5 eV of the Fermi level it is lowest (0.15) at +0.75 eV.", "The rest of the states lies in shells that aren't named, such as most elements' outer s, or in no orbital, as between the atoms. At the Fermi level it is so large that the named shells are a poor description. Most metals' empty p shells aren't projected on, so their neighbours' counts and shares take in part of that weight."]}, "run_times": {"this_property": ["Our DFT code, r²SCAN single point with density of states (6 atoms, 9×9×9 k-mesh, 16×16×16 k-mesh for the density of states): 10 s on 16 vCPUs (AMD EPYC)."]}}